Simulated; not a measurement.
{"formula": "CrRhBr6", "space_group": "C2", "property": "lattice thermal conductivity", "of": {"temperature_K": 600}, "method": {"name": "the phonons' Boltzmann equation with three-phonon, four-phonon and isotope scattering but none by spins, and wave-like tunnelling between branches, on forces from r²SCAN+U+rVV10", "program": "The DFT code, phono3py 4.13 and FourPhonon 1.3, with our own scripts for the force constants", "known_error": "In our test of r²SCAN+rVV10 near 300 K on 14 crystals of layers or chains, and none of molecules, it was typically a factor of 1.4 from the measured value, and mostly too high. None of those was a metal or a magnet, or held hydrogen."}, "notes": ["The crystal is taken as perfectly ordered, and any mixing of its elements on one kind of site, as in a solid solution, would usually lower the conductivity, and greatly if their masses differ widely.", "The conductivity is a mean over directions, for the perfect lattice as it is at 0 K, whether or not that survives to this temperature.", "The force constants were fitted to the forces in 178 randomly displaced supercells, with Born charges found by perturbation theory with PBEsol+U, on the crystal as relaxed in that, with a U of 2.8 eV on Cr.", "Across weak bonds the value is the least sure: in three layered crystals, other random supercells moved it by 11 to 24%, and the ratio of the best direction to the worst by up to 37%.", "The forces are those of the ferromagnetic state that was calculated, at 0 K. Heat that the spins carry is left out, and so is their scattering of phonons. That scattering would lower the lattice's part, above all where the spins are disordered. In our test at 300 K, MnF₂, MnO and MnTe, and NiO and Fe₂O₃ with a U, came out at 0.7 to 1.4 times their measured conductivities, but Cr₂O₃ at 3.4 times.", "The strongest bonds set the cubic forces' share, which says little of a loosely held atom.", "The carriers' medians are weighted by the heat that each mode carries, and that of the free path needn't be the product of the other two. These medians follow whichever modes still carry the heat, so more scattering can raise them.", "The carriers' speed along a direction is only its part that way, and the figures that name no direction are of the mean.", "Branches are counted from the lowest at each wavevector.", "The phonons' mesh has 1,210 wavevectors, and a listed mode's share of the heat is that of all its equivalent wavevectors together. The modes nearest Γ also stand for the longer waves that the mesh misses, so their shares, and those of the lowest frequencies, depend on the mesh.", "Tunnelling between branches is in the conductivity, and is left out of the shares of the heat and of the medians.", "An element's sites are numbered in the order in which the structure lists them.", "The heat capacity and the diffusivity too are the vibrations' alone.", "Wavevectors q are in the reciprocal axes of the conventional cell.", "The remaining notes are on the crystal's structure and ground state.", "In our tests on five chlorides and bromides, the gap in r²SCAN with a U was up to 1.5 eV too narrow.", "r²SCAN+U+rVV10 can choose the wrong magnetic order, or give one to a crystal that really has none."], "caution": "The crystal's structure or ground state is in some doubt; see the notes after the results.", "structure": {"cell": {"a": 6.304, "b": 10.911, "c": 6.426, "beta": 108.17}, "sites": [["Cr", "2a", 0, 0, 0], ["Rh", "2a", 0, 0.6668, 0], ["Br", "4c", 0.2237, 0.8322, 0.2357], ["Br", "4c", 0.253, 0.0089, 0.7668], ["Br", "4c", 0.2494, 0.659, 0.767]], "relaxed_in": "r²SCAN+U+rVV10 (U = 1 eV on Cr)", "starting_structure": "a calculated one from the Open Quantum Materials Database"}, "values": {"conductivity_W_per_m_K": 2.0, "conductivity_by_axis_W_per_m_K": {"a": 2.8, "b": 2.7, "c": 0.7}, "principal_conductivities_W_per_m_K": [0.47, 2.7, 2.8], "isotopically_pure_conductivity_W_per_m_K": 2.0, "conductivity_in_100_nm_grains_W_per_m_K": 1.6, "conductivity_by_axis_within_one_100_nm_grain_W_per_m_K": {"a": 2.2, "b": 2.1, "c": 0.54}, "frequency_below_which_heat_is_carried_in_100_nm_grains_cm-1": {"50%": 44, "90%": 110}, "percent_of_heat_by_the_lowest_three_branches_in_100_nm_grains": 74, "lattice_thermal_diffusivity_mm2_per_s": 1.3, "isochoric_heat_capacity_MJ_per_m3_K": 1.56, "heat_carriers": {"median_free_path_nm": 16, "median_speed_km_per_s": 1.8, "median_lifetime_ps": 8.0, "percent_of_heat_capacity_that_carries_half_the_heat": 2.2}, "heat_carriers_along_the_best_direction": {"median_speed_km_per_s": 1.5, "median_lifetime_ps": 7.5, "percent_of_heat_capacity_that_carries_half_the_heat": 1.5}, "heat_carriers_along_the_worst_direction": {"median_speed_km_per_s": 1.1, "median_lifetime_ps": 13, "percent_of_heat_capacity_that_carries_half_the_heat": 0.29}, "frequency_below_which_heat_is_carried_cm-1": {"50%": 39, "90%": 104}, "percent_of_heat_by_frequency_cm-1": {"0 to 20": 17, "20 to 40": 35, "40 to 60": 20, "60 to 80": 11, "80 to 100": 5, "100 to 120": 7, "over 120": 5}, "percent_of_heat_by_branch": {"1": 18, "2": 27, "3": 34, "4": 3, "5": 1, "6": 4, "7 to 24": 13}, "modes_that_carry_the_most_heat": [{"branch": 3, "at": "q = (1/11, 0, 0)", "equivalent_wavevectors": 2, "frequency_cm-1": 17, "speed_km_per_s": 3.5, "lifetime_ps": 49, "percent_of_heat": 1.8}, {"branch": 3, "at": "q = (1/11, 1/5, 0)", "equivalent_wavevectors": 4, "frequency_cm-1": 27, "speed_km_per_s": 3.4, "lifetime_ps": 26, "percent_of_heat": 1.8}, {"branch": 3, "at": "q = (0, 1/5, 1/11)", "equivalent_wavevectors": 4, "frequency_cm-1": 23, "speed_km_per_s": 3.3, "lifetime_ps": 26, "percent_of_heat": 1.7}, {"branch": 3, "at": "q = (0, 1/5, 0)", "equivalent_wavevectors": 2, "frequency_cm-1": 22, "speed_km_per_s": 3.5, "lifetime_ps": 32, "percent_of_heat": 1.6}, {"branch": 2, "at": "q = (0, 1/5, 0)", "equivalent_wavevectors": 2, "frequency_cm-1": 13, "speed_km_per_s": 2.1, "lifetime_ps": 82, "percent_of_heat": 1.4}, {"branch": 3, "at": "q = (1/11, 1/5, −1/11)", "equivalent_wavevectors": 4, "frequency_cm-1": 28, "speed_km_per_s": 3.3, "lifetime_ps": 22, "percent_of_heat": 1.4}, {"branch": 3, "at": "q = (1/11, 0, −1/11)", "equivalent_wavevectors": 2, "frequency_cm-1": 18, "speed_km_per_s": 3.4, "lifetime_ps": 40, "percent_of_heat": 1.4}, {"branch": 2, "at": "q = (1/11, 0, 0)", "equivalent_wavevectors": 2, "frequency_cm-1": 10, "speed_km_per_s": 2.1, "lifetime_ps": 110, "percent_of_heat": 1.4}], "heat_capacity_weighted_anharmonic_linewidth_percent_of_frequency": 2.3, "cubic_forces_at_classical_thermal_displacements_percent_of_harmonic": 23, "four_phonon_percent_of_heat_carrying_phonons_scattering": 13, "tunnelling_percent_of_conductivity": 4}, "ground_state": {"method": "r²SCAN+U+rVV10", "program": "dft", "energy_above_hull_meV_per_atom": 4, "magnetic_order": "ferromagnetic", "kind_of_order_is_decided_in_this_method": false}, "notes_on_the_results": {"notes": ["The direction of the lowest principal value lies along the normal to a and b.", "The conductivity would be 17% higher without four-phonon scattering, and 5% lower in the relaxation-time approximation.", "Our own correction for the longest sound waves, which phono3py's mesh samples poorly, gives 8% of the conductivity.", "The grains' walls are taken to scatter every phonon. The conductivity in grains includes 0.09 W/(m K) of tunnelling, which was calculated again with the walls' scattering added to the modes' widths. The values by axis within one grain include tunnelling.", "Tunnelling isn't calculated again for the mean values without four-phonon scattering and with one isotope of each element, but is held at 0.09 W/(m K).", "By the fitted force constants, the lowest optical mode at Γ is 75 cm⁻¹, with 100% of its kinetic energy on Br (50% on Br3 and 48% on Br2); and the lowest mode of the waves that double the cell, at q = (0, 0, 1/2), is 20 cm⁻¹, moving the atoms mostly along b, with 75% of its kinetic energy on Br (25% on Br3 and 25% on Br2) and 16% on Rh. Under 40 cm⁻¹ the fit can be off by tens of cm⁻¹, and can hide a weak instability. A mode can be low because its atoms are heavy, so these shares needn't show which atom is held most loosely.", "A separate calculation of its harmonic spectrum, by frozen waves, found no imaginary mode at its own wavevectors.", "The remaining notes are on the crystal's structure and ground state.", "The magnetic order is undecided, since the lowest states are too close to rank with confidence.", "The gap depends on the order: in r²SCAN+U+rVV10 and on the same k-points, another state, with opposed spins and no net moment, has a gap that is 0.13 eV wider."]}, "run_times": {"this_property": ["Drawing of randomly displaced supercells: 1 s on 4 vCPUs (AMD EPYC).", "r²SCAN+U+rVV10 single point, 182 runs (spin-polarised): from 6 s (24 atoms, 9 k-points) to 1.7 min (40 atoms, 12 k-points) on 16 vCPUs, summing to 80 min.", "PBEsol+U single point (8 atoms, 45 k-points, spin-polarised): 12 s on 4 vCPUs (Intel Xeon).", "PBEsol+U relaxation (8 atoms, 45 k-points, spin-polarised, 8 steps): 40 s on 4 vCPUs (Intel Xeon).", "PBEsol+U relaxation (8 atoms, 192 k-points, spin-polarised, 2 steps): 15 s on 16 vCPUs (Intel Xeon).", "PBEsol+U single point with band energies, 2 runs (8 atoms, 192 k-points, spin-polarised): 21 s (bands at 108 k-points) and 23 s (bands at 66 k-points) on 16 vCPUs (Intel Xeon).", "PBEsol+U single point with band energies (8 atoms, 192 k-points, bands at 17 k-points, spin-polarised): 20 s on 4 vCPUs (Intel Xeon).", "PBEsol+U DFPT permittivity and Born charges with their ground state (8 atoms, 96 k-points, further k-points of its own for the field's response, spin-polarised): 61 s on 16 vCPUs (Intel Xeon).", "phono3py and FourPhonon, phonon Boltzmann transport with three-phonon scattering and randomly sampled four-phonon processes, after a fit of force constants to given forces (8 atoms, 1,210 three-phonon q-points): 7.2 min on 16 vCPUs (AMD EPYC).", "Together these used 24 vCPU-hours."]}}